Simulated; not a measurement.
{"formula": "FeNi8", "space_group": "I4/mmm", "property": "dilute substitutional solute", "of": {"solute": "La"}, "method": {"name": "r²SCAN supercell, relaxed in a fixed cell and corrected for its strain", "program": "dft", "known_error": "In pure non-magnetic metals, plain r²SCAN missed 22 measured heats of solution by 0.13 eV on average and up to 0.5, 32 changes of volume by 0.6 Å³ and up to 3.8, with transition metals' the worst, and 18 bindings with a vacancy by 0.07 eV and up to 0.2, and all three heats at saturation were 0.3 to 0.7 eV too high; no compound was checked; no magnet was checked in this functional."}, "notes": ["One atom of La took the place of one of Fe or Ni in a ferromagnetic supercell of 72 atoms that repeats every 10.2 Å, and the atoms were relaxed in the fixed cell. Each of three unlike sites was calculated.", "An element's sites are numbered in the order in which the structure lists them.", "The remaining notes are on the crystal's structure and ground state.", "r²SCAN can give a metal moments that are too large, or that the real one lacks, and can choose the wrong order."], "values": {"replaces": "Fe", "heat_of_solution_from_its_element_eV": 2.02, "chemical_potential_of_the_replaced_atom_for_that_heat_from_its_element_eV": -0.54, "heat_of_solution_at_saturation_eV": 3.43, "change_of_volume_Å3_per_solute_atom": 15.6, "solute_moment_μB": -0.1}, "structure": {"cell": {"a": 7.401, "c": 3.489}, "sites": [["Fe", "2a", 0, 0, 0], ["Ni", "8h", 0.3339, 0.3339, 0], ["Ni", "8i", 0.3333, 0, 0]], "relaxed_in": "r²SCAN", "starting_structure": "a calculated one from the Alexandria database"}, "ground_state": {"method": "r²SCAN", "program": "dft", "energy_above_hull_meV_per_atom": 0, "magnetic_order": "ferromagnetic"}, "notes_on_the_results": {"notes": ["Its heat of solution on Fe is 2.02 eV, counted from double hcp La (space group P6_3/mmc). That is for the growth of the host that favours the solute most, with a chemical potential, counted from the element at 0 K, of −0.54 eV for Fe, in equilibrium with elemental Ni. The heat would be 2.54 eV on Ni2 and 2.71 eV on Ni1, in the growth that favours each. So those differences needn't be site preferences. The La prefers the site of Fe to that of Ni2 by 0.52 eV where the host is grown poorest in Fe, and the site of Fe to that of Ni2 by 0.48 eV where it is poorest in Ni. At saturation the heat on Fe is 3.43 eV, with chemical potentials, counted from the elements at 0 K, of −1.41 eV for La and −0.54 eV for Fe, in equilibrium with elemental Ni and solid LaNi₅ from the Materials Project. The higher the heat at saturation, the less dissolves.", "With the La on Fe, relaxing moves the nearest atoms: 12 Ni by 0.13 Å outwards. The La stays on the site, and as nearest neighbours has 12 Ni at 2.60 Å. By the cell's stress and the host's bulk modulus, each atom of La would swell the crystal by 15.6 Å³, or 147% of a mean atom's volume. For the fixed cell's strain, 0.14 eV has been taken off its energy there. For a large misfit, larger cells changed the heats by up to 0.2 eV in our three tests, and may change them by more. The La has a moment of 0.13 μB, against the host's. It changes the crystal's net moment by −5.59 μB.", "On Ni2 the La would change the volume by +17.1 Å³, has next to no moment, and has 11 Ni at 2.55 to 2.62 Å and 1 Fe at 2.74 Å. On Ni1 it would change the volume by +17.3 Å³, has next to no moment, and has 10 Ni at 2.55 to 2.63 Å and 2 Fe at 2.73 Å.", "No site between the atoms was calculated. Each cell was relaxed again after the La had been pushed 0.3 Å off its place, so that no symmetry could hold it. That gained no more than 0.02 eV. A lower form may still have been missed. Zero-point motion and the entropy of vibrations are left out."]}, "run_times": {"this_property": ["Choice of a supercell: 3 s on 16 vCPUs (AMD EPYC).", "r²SCAN single point (9 atoms, 1,536 k-points, spin-polarised): 30 s on 4 vCPUs (AMD EPYC 9R45).", "r²SCAN single point, 5 runs (spin-polarised): from 20 s (9 atoms, 1,536 k-points) to 14 min (72 atoms, 192 k-points) on 16 vCPUs (Intel Xeon), summing to 34 min.", "r²SCAN relaxation in a fixed cell, 9 runs (72 atoms, 3×3×3 k-mesh, spin-polarised): from 98 s (4 steps) to 9.8 min (6 steps) on 16 vCPUs, summing to 50 min.", "Together these used 22 vCPU-hours.", "Its runs, timed or not, include those on the perfect crystal, but not any shared ones behind its elements' energies and its competing phases."]}}